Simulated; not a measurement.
{"formula": "CaAgCrCl6", "space_group": "P-31c", "property": "magnetic ground state among collinear orders", "method": {"name": "r²SCAN+U (U = 1 eV on Cr)", "program": "dft", "known_error": "On oxides and halides with a U in our tests, it told rightly whether a magnet has a net moment or is an antiferromagnet in 158 of 184, missed measured ordered moments by 0.3 μB on average, and gave an order to 10 of 11 that really have none. Its competing phases and elements may have used any of our builds. Put on one zero, their energies agreed within 0.13 meV per atom in nine of ten, but about one magnetic run in fifty ended in another state."}, "notes": ["The moments are spins alone, and a site's is that within a sphere whose radius is about 0.4 of its atom's shortest bond.", "In our tests on five chlorides and bromides, the gap in r²SCAN with a U was up to 1.5 eV too narrow."], "caution": "Some of these results are doubtful; see the notes after them.", "values": {"magnetic_order": "ferromagnetic", "kind_of_order_is_decided_in_this_method": true, "net_moment_μB_per_formula_unit": 3.0, "magnetisation_T": 0.16, "site_moments_μB": {"Cr": 2.77}, "list_of_orders": [{"order": "parallel spins", "energy_meV_per_magnetic_atom": 0}, {"order": "spins opposed in 2/3 of the Cr–Cr pairs at 6.57 Å and 1/3 at 6.93 Å", "energy_meV_per_magnetic_atom": 0.6}, {"order": "spins opposed in none of the Cr–Cr pairs at 6.57 Å and half at 6.93 Å", "energy_meV_per_magnetic_atom": 0.6}, {"order": "spins opposed in 2/3 of the Cr–Cr pairs at 6.57 Å and half at 6.93 Å", "energy_meV_per_magnetic_atom": 0.9}]}, "structure": {"cell": {"a": 6.568, "c": 11.603}, "sites": [["Ag", "2b", 0, 0, 0], ["Ca", "2c", "1/3", "2/3", 0.25], ["Cr", "2d", "2/3", "1/3", 0.25], ["Cl", "12i", 0.0405, 0.3717, 0.6307]], "relaxed_in": "r²SCAN+U (U = 1 eV on Cr)", "starting_structure": "a calculated one from the Alexandria database"}, "ground_state": {"method": "r²SCAN+U", "program": "dft", "energy_above_hull_meV_per_atom": 26}, "notes_on_the_results": {"notes": ["By their coarse meshes of k-points, the list's energies can be several meV off.", "This is the lowest state found from seven collinear starts. The list's distances and energies, per Cr, are from rougher runs with fewer k-points, on the structure relaxed from parallel spins. With the full k-points, and relaxed only where that promised a gain, the best other state lies 0.6 meV per Cr higher. The list leaves out further states, from +1.2 up."]}}